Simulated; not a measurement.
{"formula": "WFe5Al4", "space_group": "P4/mmm", "property": "plasma frequency and Fermi velocity", "method": {"name": "r²SCAN", "program": "The DFT code and BoltzTraP2 26.3.1", "known_error": "In our tests on 28 metals, its plasma frequencies missed the measured ones by 13% in the median and were mostly too high, most of all in the magnets Fe and FeSn, at 1.7 and 2.6 times the measured."}, "notes": ["BoltzTraP2 interpolated the bands from 218 irreducible k-points. The sums over the Fermi surface are at 300 K, without spin–orbit coupling. The plasma frequency is Drude's, unscreened. All electrons are taken to have one mean free path λ, which isn't calculated. Correlations that make electrons heavier are left out.", "These are the figures of the magnetic order that is given, and can change much with that order.", "The remaining notes are on the crystal's structure and ground state.", "r²SCAN puts the magnetic metals Cr, Fe and Co too low in energy beside many of their compounds, so one that has been made can seem unstable, most of all where that element is among its competing phases.", "r²SCAN can give a metal moments that are too large, or that the real one lacks, and can choose the wrong order."], "values": {"plasma_frequency_eV": 3.1, "rms_fermi_velocity_1e5_m_per_s": 3.05, "resistivity_times_mean_free_path_1e-16_ohm_m2": 16.8, "lowest_plasma_frequency_eV": 1.42, "highest_plasma_frequency_eV": 3.66, "resistivity_times_mean_free_path_along_best_axis_1e-16_ohm_m2": 12.3, "resistivity_times_mean_free_path_along_worst_axis_1e-16_ohm_m2": 66.1}, "structure": {"cell": {"a": 2.976, "c": 14.315}, "sites": [["W", "1a", 0, 0, 0], ["Fe", "1d", 0.5, 0.5, 0.5], ["Fe", "2h", 0.5, 0.5, 0.1062], ["Fe", "2h", 0.5, 0.5, 0.3063], ["Al", "2g", 0, 0, 0.2058], ["Al", "2g", 0, 0, 0.4022]], "relaxed_in": "r²SCAN", "starting_structure": "a calculated one from the Alexandria database"}, "ground_state": {"method": "r²SCAN", "program": "dft", "energy_above_hull_meV_per_atom": 83, "magnetic_order": "antiferromagnetic"}, "notes_on_the_results": {"notes": ["The plasma frequency is 3.66 eV in the ab plane and 1.42 along c, with a root mean square of 3.10. On their own k-mesh, these sums have 0.50 states per eV and atom at the Fermi level.", "The resistivity times λ is 12.3 × 10⁻¹⁶ Ω m² in the ab plane and 66.1 along c, with a harmonic mean of 16.8."]}, "run_times": {"this_property": ["r²SCAN single point with band energies, 5 runs (20 atoms, 392 k-points, spin-polarised): from 38 s (bands at 40 k-points) to 2.3 min (bands at 320 k-points) on 16 vCPUs (Intel Xeon), summing to 6.9 min.", "BoltzTraP2, band interpolation and Boltzmann transport, 3 runs (20 atoms, 20 bands): from 4 s (40 irreducible k-points) to 4 s (218 irreducible k-points) on 4 vCPUs (AMD EPYC), summing to 12 s.", "Together these used 1.9 vCPU-hours."]}}